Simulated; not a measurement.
{"formula": "NaCd2OsO6", "space_group": "P2_1/c", "property": "relaxed structure and formation energy", "method": {"name": "r²SCAN", "program": "dft", "known_error": "On oxides and halides in our tests, it missed measured formation enthalpies by 0.07 eV per atom and volumes by 1% on average. Its competing phases and elements may have used any of our builds. Put on one zero, their energies agreed within 0.13 meV per atom in nine of ten, but about one magnetic run in fifty ended in another state."}, "notes": ["A learned potential took the relaxation's first steps, and DFT finished it. No distortion of lower symmetry was looked for, except any that an order of spins or orbitals brings, so the crystal may be unstable against one.", "The values with spin–orbit coupling rest on a further run, with no atom moved and the spins started along c. All the others leave it out.", "The hull is built from a list of measured and predicted phases of these elements, in the same method. Most of those were relaxed by a learned potential and then loosely by DFT, which in a few left the potential's cell as it was.", "In our tests the cohesive energies of 22 transition metals missed by 0.4 eV per atom on average, and a compound carries its elements' errors in proportion.", "A label such as O1 counts that element's sites, in the structure's order.", "The formation energy is relative to bcc Na, hcp Cd, hcp Os and O₂ molecules.", "Our list of phases has no other structure of this formula, so none was compared.", "Its gap is called direct or indirect in the zone of the magnetic cell, which is twice as large as the crystal's primitive cell and folds its bands.", "The magnetic orders were compared without spin–orbit coupling, which is strong on Os, and can change which is lowest.", "r²SCAN can choose the wrong magnetic order, or give one to a crystal that really has none."], "caution": "Some of these results are doubtful; see the notes after them.", "structure": {"cell": {"a": 5.546, "b": 5.585, "c": 9.768, "beta": 124.67}, "sites": [["Na", "2a", 0, 0, 0], ["Cd", "4e", 0.23, 0.0422, 0.7346], ["Os", "2d", 0.5, 0, 0.5], ["O", "4e", 0.1723, 0.0803, 0.2792], ["O", "4e", 0.2451, 0.6553, 0.0413], ["O", "4e", 0.443, 0.2188, 0.0763]], "relaxed_in": "r²SCAN", "before_relaxation": {"source": "a calculated one from the Alexandria database", "space_group": "P2_1/c", "cell": {"a": 5.639, "b": 5.681, "c": 9.929, "beta": 124.15}, "sites": [["Na", "2a", 0, 0, 0], ["Cd", "4e", 0.227, 0.0362, 0.733], ["Os", "2d", 0.5, 0, 0.5], ["O", "4e", 0.1789, 0.0887, 0.2842], ["O", "4e", 0.2426, 0.6551, 0.0372], ["O", "4e", 0.4479, 0.222, 0.0831]]}}, "values": {"formation_energy_eV_per_atom": -1.274, "energy_above_hull_meV_per_atom": 39, "cohesive_energy_eV_per_atom": 4.11, "band_gap_eV": 0.14, "gap_is_direct": false, "least_direct_gap_eV": 0.32, "density_g_per_cm3": 7.13, "volume_Å3_per_atom": 12.44, "magnetic_order": "antiferromagnetic", "kind_of_order_is_decided_in_this_method": true, "net_moment_μB_per_formula_unit": 0.0, "formation_energy_with_spin_orbit_eV_per_atom": -1.275, "band_gap_with_spin_orbit_eV": 0.12, "dimensions_of_bonding": 3, "is_polar": false, "nearest_neighbours_Å": {"Os–O": 1.84, "Cd–O": 2.21, "Na–O": 2.26}, "neighbours": {"Na": "6 O (2 at 2.26, 2 at 2.36 and 2 at 2.45 Å) [NaO₆ octahedron, angles 81 to 99°]", "Cd": "8 O (4 at 2.21 to 2.26 and 4 at 2.56 to 3.00 Å) [2 more O at 3.46 to 3.54 Å]", "Os": "6 O (2 at 1.84, 2 at 1.89 and 2 at 1.92 Å) [OsO₆ octahedron]", "O1": "1 Os at 1.92 Å, 2 Cd at 2.21 and 2.26 Å and 1 Na at 2.36 Å", "O2": "1 Os at 1.89 Å, 3 Cd (1 at 2.23, 1 at 2.56 and 1 at 2.98 Å) and 1 Na at 2.26 Å", "O3": "1 Os at 1.84 Å, 2 Cd at 2.24 and 2.77 Å and 1 Na at 2.45 Å"}, "shortest_distances_of_other_pairs_Å": {"Na–Cd": 3.18, "Cd–Os": 3.33, "Cd–Cd": 3.8, "Na–Os": 3.94}, "lowest_mixture_of_other_formulas": [{"formula": "NaOsO4", "space_group": "I4_1/a", "share_of_atoms": 0.6, "formation_energy_eV_per_atom": -1.349, "structure_is_by_analogy": true}, {"formula": "CdO", "space_group": "Fm-3m", "share_of_atoms": 0.4, "formation_energy_eV_per_atom": -1.257, "structure_is_from": "the Materials Project"}], "energy_above_that_mixture_meV_per_atom": 39}, "notes_on_the_results": {"notes": ["Through its 6 O, Na shares faces with 2 Cd, edges with 4 Cd, and corners with 2 Cd and 6 Os. Through its 8 O, Cd shares faces with 1 Na and 1 Os, edges with 2 Na, 4 Cd and 2 Os, and corners with 1 Na, 6 Cd and 1 Os. Through its 6 O, Os shares faces with 2 Cd, edges with 4 Cd, and corners with 6 Na and 2 Cd.", "Spin–orbit coupling changes the gap by at most a third, and on average narrows the direct gaps by under a third of the least one, so the bands are taken not to be inverted by it. Its band edges weren't searched for again with spin–orbit coupling, so its gap with that may be too wide.", "Without a U, the gap in r²SCAN of a compound with moments on an open d shell can be several times too narrow."]}, "run_times": {"relaxation_and_ground_state": ["The learned potential PET-MAD, first guess at the structure, which DFT may not use (20 atoms): 12 s on 4 vCPUs (AMD EPYC).", "r²SCAN single point, 2 runs (20 atoms): 23 s (72 k-points, light settings) and 27 s (36 k-points, spin-polarised) on 4 vCPUs (Intel Xeon).", "r²SCAN single point, 12 runs (spin-polarised): from 8 s (20 atoms, 96 k-points, light settings) to 49 s (40 atoms, 180 k-points) on 16 vCPUs (Intel Xeon), summing to 4.8 min.", "r²SCAN relaxation, 2 runs (spin-polarised): 54 s (40 atoms, 48 k-points, 7 steps) and 70 s (20 atoms, 150 k-points, 8 steps) on 16 vCPUs (Intel Xeon).", "r²SCAN single point with band energies, 4 runs (40 atoms, spin-polarised): from 25 s (32 k-points, bands at 14 k-points) to 1.8 min (180 k-points, bands at 38 k-points) on 16 vCPUs, summing to 4.3 min.", "r²SCAN+SOC single point with band energies (40 atoms, 32 k-points, bands at 14 k-points): 1.7 min on 16 vCPUs (Intel Xeon).", "Together these used 3.5 vCPU-hours."]}}